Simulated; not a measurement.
{"material": "amorphous Si₆₂Ca₃₈ oxynitride with 18% N", "nominal_atomic_percent": {"Ca": 15.28, "N": 10.76, "O": 49.02, "Si": 24.94}, "how_its_cells_were_made": "The learned potential PET-MAD-S 1.6 cooled 6 melts of about 99 atoms (starting temperature 3600 to 4100 K) at 80 to 90 K/ps, with its pressure corrected to DFT's, to 45% of their starting temperature, and then to 300 K in a few ps. VASP, in r²SCAN+rVV10 without spin, then relaxed each glass's atoms and volume at 0 K. Springs kept the hot anions from pairing. So fast a quench leaves more disorder than a real glass has, and the composition may really crystallise or unmix.", "cell": "Number 4 of 6. One cell's values scatter about the glass's.", "atoms_in_the_cell": {"Ca": 14, "N": 10, "O": 47, "Si": 24}, "structure": {"method": "A learned potential's quench, last relaxed in r²SCAN+rVV10 by our DFT code.", "cubic_cell_side_angstrom": 10.686, "positions_angstrom": {"Ca": [[8.07, 8.68, 7.48], [4.59, 10.23, 1.91], [9.34, 2.42, 9.41], [4.92, 0.13, 8.7], [2.21, 2.14, 6.97], [5.96, 7.21, 9.84], [1.79, 9.29, 7.67], [9.84, 4.18, 1.53], [2.94, 2.81, 2.25], [8.76, 3.77, 5.91], [0.59, 6.42, 9.47], [9.88, 0.81, 1.84], [3.35, 5.71, 7.99], [4.21, 7.48, 3.22]], "N": [[8.44, 7.68, 3.11], [0.1, 8.99, 3.37], [9.41, 9.96, 5.91], [4.63, 5.72, 0.81], [6.27, 10.39, 6.65], [3.35, 4.41, 6.08], [7.93, 3.96, 8.3], [5.13, 4.45, 9.04], [9.88, 7.31, 5.48], [1.9, 2.97, 4.4]], "O": [[0.49, 2.71, 0.06], [2.36, 1.64, 9.32], [10.64, 6.35, 2.51], [5.11, 3.42, 4.2], [0.42, 0.69, 7.71], [6.41, 0.58, 0.33], [10.39, 1.93, 5.61], [6.08, 4.3, 6.48], [1.31, 9.39, 5.39], [5.1, 6.13, 4.93], [6.33, 1.72, 2.67], [1.61, 4.07, 8.64], [3.01, 9.91, 9.5], [5.58, 3.09, 0.7], [6.7, 9.46, 9.21], [0.58, 4.9, 5.69], [6.1, 2.09, 7.84], [3.58, 0.09, 6.72], [2.98, 0.86, 1.05], [10.05, 2.62, 3.15], [8.54, 1.31, 7.34], [2.97, 9.44, 3.25], [7.17, 7.52, 5.62], [8.26, 2.42, 0.82], [7.21, 8.64, 0.86], [1.42, 4.43, 1.84], [4.87, 0.7, 4.49], [1.38, 6.97, 7.22], [4.66, 8.66, 5.4], [2.34, 7.01, 1.72], [9.53, 5.09, 10.14], [8.18, 10.34, 2.44], [5.95, 8.89, 3.14], [8.94, 10.39, 10.35], [10.12, 8.29, 0.83], [10.53, 8.64, 8.95], [4.34, 8.32, 0.78], [0.74, 10.49, 0.1], [1.05, 0.69, 3.54], [8.26, 5.29, 4.5], [2.28, 5.77, 3.94], [3.15, 3.58, 0.07], [7.88, 6.79, 8.85], [5.2, 7.17, 7.48], [2.73, 6.88, 9.79], [7.08, 2.0, 5.3], [9.82, 5.63, 7.6]], "Si": [[10.38, 8.91, 5.09], [10.29, 9.4, 10.32], [8.65, 5.4, 8.8], [6.99, 1.18, 6.76], [3.51, 6.96, 0.51], [5.55, 7.38, 5.95], [1.55, 9.81, 3.78], [4.87, 4.54, 5.43], [5.87, 1.96, 4.19], [9.93, 0.66, 6.62], [1.52, 5.85, 2.49], [6.28, 3.78, 8.05], [0.5, 2.13, 4.16], [4.83, 10.28, 5.78], [7.35, 9.94, 10.59], [0.13, 6.28, 6.48], [7.41, 8.94, 2.52], [2.05, 4.51, 5.03], [4.68, 4.29, 10.63], [1.82, 3.11, 9.91], [8.38, 6.85, 4.63], [2.29, 0.34, 10.38], [10.0, 7.87, 2.41], [6.73, 2.04, 1.11]]}}, "density": {"method": "The volume that VASP's r²SCAN+rVV10 gave after the learned potential's quench.", "known_error": "It was 4% from the measured density (root mean square) in 45 oxide glasses and dense films.", "g_per_cm3": 2.9}, "thermal_conductivity": {"method": "Calculated by the harmonic theory of Allen and Feldman, in r²SCAN+rVV10 without spin, by our plane-wave PAW DFT code. That relaxed the cell's atoms again at its volume, to 0.003 eV/Å, and found its force constants by perturbation theory, at 500 eV and Γ. They were interpolated to 4×4×4 wavevectors, with the long-ranged forces of the Born charges. A mode's diffusivity sums its couplings to the others by the heat flux, and we gave that sum's delta function a Gaussian's standard deviation of 1.4 meV, which is four spacings of the lower half of the modes. The modes have Bose–Einstein statistics, and the structure is frozen at every temperature. Anharmonicity, the long free paths of sound waves, any electrons' heat and a film's interfaces are left out.", "known_error": "It usually reads low, and it failed its check on films. For about 55 bulk oxide glasses at room temperature, it gave a median 0.8 of the measured value, and 0.65 to 1.1 for eight in ten. About a quarter of those were measured as diffusivities, which we multiplied by our own heat capacities. For 19 oxide and nitride films the median was 0.8 too, but that range was 0.5 to 1.6, and it predicted the changes between one laboratory's films no better than assuming none. In–Zn and In–Ga–Zn oxides read 0.45 to 0.75, and no oxide of Hf or Zr could be checked. Other temperatures are nearly unchecked, and the cold values can be much lower still, as Si₃N₄'s was at 100 K.", "at_300_k_w_per_m_k": 0.949, "along_x_y_and_z_at_300_k_w_per_m_k": [0.983, 0.969, 0.896], "by_temperature_w_per_m_k": {"100 K": 0.485, "150 K": 0.673, "200 K": 0.798, "250 K": 0.885, "300 K": 0.949, "400 K": 1.03, "500 K": 1.09, "600 K": 1.12}}, "dielectric_response": {"method": "Perturbation theory in r²SCAN+rVV10 by our DFT code, on a shifted 2×2×2 mesh, with the ions' part from the harmonic modes at Γ. One soft mode can dominate that part in a cell.", "known_error": "These weren't themselves checked against measurements. In 356 oxide cells both constants were a median 2% above those of a method in VASP, whose static constant erred by about 25% against measured oxides. That one was 1.6 to 1.8 times too high for five of nine films with much La or Zr, and only 0.4 to 0.6 of the four highest measured constants, those of Nb₂O₅, SrTa₂O₆, LaLuO₃ and a bismuth borate.", "electronic_dielectric_constant": 2.91, "static_dielectric_constant": 9.63, "mean_born_charges_e": {"Ca": 2.41, "N": -2.16, "O": -1.86, "Si": 3.13}}, "run_times": ["r²SCAN+rVV10 relaxation, perturbation theory with a field and Allen–Feldman sums in our DFT code (95 atoms): 382 s on 16 vCPUs (AMD EPYC)."]}